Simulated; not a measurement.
{"title": "Selective deposition: the packing of a layer of SiPh(OMe)₃ [trimethoxy(phenyl)silane] on amorphous Si₃N₄ with 4.3 NH₂ and 4.3 NH per nm²", "series": [{"series": "Selective deposition: a layer of SiPh(OMe)₃ [trimethoxy(phenyl)silane] on each surface", "what_changes": "the surface"}, {"series": "Selective deposition: a layer of each inhibitor on amorphous Si₃N₄ with 4.3 NH₂ and 4.3 NH per nm²", "what_changes": "the inhibitor"}], "layer": "a layer of SiC₈H₁₁O₂ from SiPh(OMe)₃, held by Si–N bonds, in place of some of the face's H", "equation": "SiPh(OMe)₃ + H* → SiC₈H₁₁O₂* + CH₄O", "notation": "A star marks what is bound to the surface.", "method": {"slab": "The slab was cut from a glass that learned NEP potentials quenched from the melt, and that r²SCAN+rVV10 relaxed to zero stress. Its lower part is held, and the cut bonds there are capped with H. The learned PET-MAD-S 1.6 annealed both the glass and the slab's top, and r²SCAN+rVV10 then chose among several forms. For this record DFT relaxed all but the 39 held atoms of the slab's 105 (Si₃₁N₄₆H₂₈), in a periodic cell of 10.73 by 10.87 Å at 87° (1.16 nm²) that is 30 Å high.", "dft": "Plane-wave PAW DFT in our DFT code, with a cutoff of 540 eV (around which the plane waves fade out), the Γ point alone, Gaussian smearing of 0.01 eV and a dipole correction. Each gas is one molecule in a box, at the same cutoff. Structures were converged on r²SCAN+rVV10's own forces, nearly always to 0.04 eV/Å, and to 0.1 unless a doubt says otherwise, by our optimiser, in which a learned potential only chooses the next point. Each energy is then a single point with a search for lower electronic states, magnetic ones included. The values in HSE06-D3(BJ), optB88-vdW, rev-vdW-DF2 and ωB97M-V are such single points on r²SCAN+rVV10's structures, and not those methods' own minima or saddles. VASP 6.6.1 repeated r²SCAN+rVV10's single points, with its own PAW datasets and a cutoff of 600 eV.", "form": "Its form is the product of a first reaction on the clean face: exchange of its OMe with the face's N–H.", "search": "Molecules were added one at a time, from 261 starts in all, which the potential PET-MAD (PET-MAD-S 1.6, learned from r²SCAN without spin), with D3(BJ) added, relaxed and ranked. In that search each took the lowest site that was left, and the earlier ones kept theirs, though DFT may have preferred other sites at each coverage. The best were also annealed from 450 K with a second learned potential. At each listed coverage DFT took a few steps from the best few of each search, and relaxed the lowest. A lower packing may exist."}, "known_errors": ["This method's transition states missed our check against measurements: r²SCAN+rVV10 put 18 of 19, mostly of small molecules on silicon and metals, lower against the gas than experiments do, and was off by 0.38 eV on average (76% of their mean size, or 3.7 decades in a rate at 250 °C), and rev-vdW-DF2 by 0.30 eV (59%). A second check judged r²SCAN+rVV10's mean errors by pass marks that we fixed beforehand. Its measurements are mostly of small molecules, and its desorptions mostly of weakly bound ones, near 200 K. The 55 free-energy barriers to desorption from metals were 22% off, mostly too high, which passes, but is no better than guessing one value for all (rev-vdW-DF2 was 30% off, mostly too low, and misses). Without Au and Ag r²SCAN+rVV10's error is 32%, which would miss. The 31 on bare oxides and graphite were 18% off, which passes (rev-vdW-DF2 was 29% off, and misses). The 20 prefactors of desorption were 1.5 decades off, mostly too high, which only just passes, but is no better than guessing one value for all. The 16 free-energy barriers to a first reaction on metals were 26% off, mostly too low, which misses (rev-vdW-DF2 was 26% off, mostly too low, and misses). The 14 free-energy barriers to a layer's decomposition on metals were 51% off, mostly too high, which misses, and is no better than guessing one value for all (rev-vdW-DF2 was 50% off, and misses). The worst was four times too high, in a perfect layer that left its fragments no free site, and 3 more layers gave no value. The 10 chances that a precursor reacts at a collision were 4.2 decades off, too high in 8, which misses, and is no better than guessing one value for all (rev-vdW-DF2 was 4.0 decades off, too high in 8, and misses). About half of those references are our estimates from the dose that saturates a face, whereas the calculation is for its best site. The 12 chances that H₂ or CH₄ reacts at a collision with a metal were 1.6 decades off, too high in 12, which passes (rev-vdW-DF2 was 1.0 decades off, too high in 10, and passes). The 43 full layers' densities were 27% off, which misses. On metals the outcome was right for 42 of 43 molecules that react on heating, and 18 of 27 that leave whole, which misses. Another 5 of its slowest cases hadn't ended. No rate was checked for a precursor of Mo, Ru or Hf, on a native oxide, or for any precursor on a layer.", "Of 30 random early layers that were searched again, twice as hard and from another seed, 28 (nine on conductors) were compared in r²SCAN+rVV10, as the other two had since been given another form. The full layer's count changed in 10 (36%), by one molecule in seven and by two in three, so its density is rough. At the same coverage the mean energy of adding moved by 0.05 eV on average (4% of its mean size), either way. The first molecule's moved by over 0.1 eV in five, and by 0.69 eV (32%) at most.", "This is one patch of 1.2 nm² of one glass, whose sites differ from each other and from other patches'. Its top has tetrahedra that share an edge, which may be unusually reactive.", "Every molecule takes one form, that of the first on the clean face, and counts only if it lies about as close to the face as that. Later reactions, such as further bonds to the face or cross-links, are left out, as are the barriers to adding each molecule. The cell holds a whole number of molecules, so the density comes in steps of 0.86 per nm². A real layer has disorder and gaps that so small a cell can't show.", "Energies are electronic ones, extrapolated to no smearing, with no zero-point, thermal or entropy terms and no spin–orbit coupling. They hold for this slab and coverage, and the slab's size wasn't varied for this case.", "These are calculated steps on ideal slabs, and no forecast of whether or where a film grows, even where the methods agree. A rule that we built on such steps called 22 of 50 published cases of selective deposition rightly (44%), where always saying “no selectivity” gets 25.", "The Si₃N₄ slab isn't in its lowest form. The values here count from the slab as it was prepared, unless they say otherwise."], "coverages": {"about": "An energy of adding is the equation's, for each molecule that was added since the row before, and is negative where that is favourable. Heights are those of each molecule's top atom above the clean face's four highest heavy atoms. The hidden share and the widest opening (a circle's diameter) are of the molecules' van der Waals spheres, seen from straight above. The spacing is the mean distance to the nearest molecule's foot. Charges are Bader's, for each molecule's largest fragment. All but the energies are r²SCAN+rVV10's.", "in_order": [{"molecules": 0, "per_nm2": 0.0, "protons_on_the_face": {"N–H": 15}, "dipole_e_Å": 0.48, "levels_from_the_vacuum_eV": {"highest_filled": -4.53, "lowest_empty": -0.76}}, {"molecules": 1, "per_nm2": 0.9, "energy_of_adding_eV": {"r²SCAN+rVV10": -0.44, "rev-vdW-DF2": -0.42, "optB88-vdW": -0.62, "HSE06-D3(BJ)": -0.74, "ωB97M-V": -0.59, "r²SCAN+rVV10 in VASP": -0.47}, "bonds_to_the_face": {"Si–N": {"for_each_molecule": 1.0, "mean_Å": 1.68}}, "heights_Å": [5.1], "spacing_Å": 10.7, "hidden_share": 0.41, "widest_opening_Å": 6.3, "charge_e": 0.76, "protons_on_the_face": {"N–H": 14}, "dipole_e_Å": 0.44, "levels_from_the_vacuum_eV": {"highest_filled": -4.6, "lowest_empty": -1.29}}, {"molecules": 2, "per_nm2": 1.7, "is": "the full layer", "bonds_to_the_face": {"Si–N": {"for_each_molecule": 1.0, "mean_Å": 1.69}}, "heights_Å": [5.0, 5.8], "spacing_Å": 7.2, "hidden_share": 0.8, "widest_opening_Å": 2.4, "charge_e": 0.76, "protons_on_the_face": {"N–H": 13}, "dipole_e_Å": 0.53, "levels_from_the_vacuum_eV": {"highest_filled": -4.44, "lowest_empty": -1.3}}, {"molecules": 3, "per_nm2": 2.6, "is": "one more than the full layer", "bonds_to_the_face": {"Si–N": {"for_each_molecule": 1.0, "mean_Å": 1.7}}, "hydrogen_bonds": {"the face's N–H to its O": {"for_each_molecule": 1.3, "mean_Å": 2.17}}, "heights_Å": [5.5, 6.4, 6.4], "spacing_Å": 4.7, "hidden_share": 0.93, "widest_opening_Å": 1.7, "charge_e": 0.77, "protons_on_the_face": {"N–H": 12}, "dipole_e_Å": 0.65, "levels_from_the_vacuum_eV": {"highest_filled": -4.27, "lowest_empty": -1.27}}]}, "full_layer": {"criterion": "By our own criterion the layer is full once further molecules would each gain over 0.5 eV less than the first, on average. That is the least limit that we use.", "molecules": 2, "per_nm2": 1.7, "count_by_each_method_among_the_listed_coverages": {"r²SCAN+rVV10": 2, "rev-vdW-DF2": 2, "optB88-vdW": 2, "HSE06-D3(BJ)": 2, "ωB97M-V": 2}}, "values": [{"quantity": "the energy of adding the first molecule", "eV": {"r²SCAN+rVV10": -0.44, "rev-vdW-DF2": -0.42, "optB88-vdW": -0.62, "HSE06-D3(BJ)": -0.74, "ωB97M-V": -0.59, "r²SCAN+rVV10 in VASP": -0.47}, "agreement": "The slab's 5 methods with dispersion agree on the sign, and span 0.32 eV, or 73% of r²SCAN+rVV10's value."}, {"quantity": "the mean energy of adding a molecule, up to the full layer", "eV": {"r²SCAN+rVV10": -0.39, "rev-vdW-DF2": -0.35, "optB88-vdW": -0.6, "HSE06-D3(BJ)": -0.65, "ωB97M-V": -0.55, "r²SCAN+rVV10 in VASP": -0.42}, "agreement": "The slab's 5 methods with dispersion agree on the sign, and span 0.30 eV, or 77% of r²SCAN+rVV10's value."}], "structure": {"about": "The full layer as r²SCAN+rVV10 relaxed it, in Å, without the hydrogens on carbon. The vacuum lies along +z.", "cell_in_the_plane": [[10.73, 0.0], [0.59, 10.85]], "molecules": ["Si 0.70 8.49 15.46; C 3.20 7.18 15.62; C 4.36 6.74 16.25; C 4.65 7.14 17.54; C 3.78 7.99 18.22; C 2.60 8.41 17.60; C 2.29 8.01 16.30; C -1.04 10.44 15.91; O 0.14 9.77 16.33; C -0.81 6.61 16.69; O -0.41 7.27 15.49", "Si 5.46 2.43 15.35; C 7.00 4.05 17.16; C 7.77 4.29 18.29; C 8.11 3.24 19.14; C 7.69 1.95 18.84; C 6.92 1.72 17.70; C 6.55 2.76 16.84; C 3.37 3.42 16.73; O 4.13 3.37 15.52; C 4.17 0.15 16.11; O 5.14 0.82 15.31"], "atoms_of_the_face_that_they_are_bonded_to": "N 0.88 8.80 13.82; N 6.25 2.83 13.90"}, "notes_on_the_results": {"doubts": ["By r²SCAN+rVV10 this form wouldn't be taken up in 100 s at 100 Pa and then stay for a second, between 100 and 300 °C, so the layer may not form."]}, "run_times": ["search for a layer's packing with the learned potential PET-MAD and D3(BJ), 4 runs (127 to 193 atoms): 559 to 925 s each on 32 vCPUs (AMD EPYC).", "r²SCAN+rVV10 relaxation in our DFT code, with the learned potential PET-MAD choosing the steps, 3 runs (105 to 126 atoms): 31 to 109 s each on 16 vCPUs (AMD EPYC, Intel Xeon).", "r²SCAN+rVV10 single point in our DFT code, with a search for lower electronic states, 6 runs (105 to 168 atoms): 45 to 284 s each on 16 vCPUs (AMD EPYC, Intel Xeon).", "anneals by molecular dynamics, and relaxations with a learned potential, and not DFT, 3 runs (126 to 168 atoms): 158 to 187 s each on one shared H100.", "r²SCAN+rVV10 start of a relaxation in our DFT code, with the learned potential PET-MAD choosing the steps, 15 runs (126 to 168 atoms): 31 to 340 s each on 16 vCPUs (AMD EPYC, Intel Xeon).", "r²SCAN+rVV10 relaxation of a molecule in our DFT code, with the learned potential PET-MAD choosing the steps (27 atoms): 47 s on 16 vCPUs (AMD EPYC).", "r²SCAN+rVV10 single point of a molecule in our DFT code, with a search for lower electronic states (27 atoms): 59 s on 16 vCPUs (Intel Xeon).", "r²SCAN+rVV10 relaxation of a molecule in our DFT code, with the learned potential PET-MAD choosing the steps (6 atoms): 26 s on 8 vCPUs (Intel Xeon).", "r²SCAN+rVV10 single point of a molecule in our DFT code, with a search for lower electronic states (6 atoms): 30 s on 8 vCPUs (Intel Xeon).", "search for a layer's weakest molecule with the learned potential PET-MAD and D3(BJ) (149 atoms): 189 s on 16 vCPUs (AMD EPYC).", "rev-vdW-DF2 single point in our DFT code, with a search for lower electronic states, 4 runs (105 to 168 atoms): 33 to 44 s each on 16 vCPUs (AMD EPYC).", "optB88-vdW single point in our DFT code, with a search for lower electronic states, 4 runs (105 to 168 atoms): 39 to 101 s each on 16 vCPUs (AMD EPYC, Intel Xeon).", "HSE06-D3(BJ) single point in our DFT code, with a search for lower electronic states (105 atoms): 13 s on one H200.", "ωB97M-V single point in our DFT code, with a search for lower electronic states (105 atoms): 24 s on one H200.", "HSE06-D3(BJ) single point in our DFT code, with a search for lower electronic states, 3 runs (126 to 168 atoms): 127 to 262 s each on 16 vCPUs (AMD EPYC, Intel Xeon).", "ωB97M-V single point in our DFT code, with a search for lower electronic states, 3 runs (126 to 168 atoms): 574 to 1,682 s each on 16 vCPUs (AMD EPYC, Intel Xeon).", "rev-vdW-DF2 single point of a molecule in our DFT code, with a search for lower electronic states (27 atoms): 32 s on 16 vCPUs (Intel Xeon).", "optB88-vdW single point of a molecule in our DFT code, with a search for lower electronic states (27 atoms): 37 s on 16 vCPUs (AMD EPYC).", "HSE06-D3(BJ) single point of a molecule in our DFT code, with a search for lower electronic states (27 atoms): 39 s on 16 vCPUs (AMD EPYC).", "ωB97M-V single point of a molecule in our DFT code, with a search for lower electronic states (27 atoms): 295 s on 16 vCPUs (Intel Xeon).", "rev-vdW-DF2 single point of a molecule in our DFT code, with a search for lower electronic states (6 atoms): 82 s on 8 vCPUs (Intel Xeon).", "optB88-vdW single point of a molecule in our DFT code, with a search for lower electronic states (6 atoms): 83 s on 8 vCPUs (Intel Xeon).", "HSE06-D3(BJ) single point of a molecule in our DFT code, with a search for lower electronic states (6 atoms): 73 s on 8 vCPUs (Intel Xeon).", "ωB97M-V single point of a molecule in our DFT code, with a search for lower electronic states (6 atoms): 139 s on 8 vCPUs (Intel Xeon)."]}